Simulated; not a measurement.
{"formula": "Co2GaAl", "space_group": "Fm-3m", "property": "magnetic moments under pressure", "method": {"name": "r²SCAN, from cells of slightly less and more volume with the shape and atoms relaxed, at 0 K", "program": "dft", "known_error": "In our tests of r²SCAN on three strongly magnetic metals, the net moment's fall with pressure was within 12% of the measured one in two of them, but three times too small in YFe₂, and in 29 crystals whose d ln m/d ln V was 1 or more, another meta-GGA found no magnetic order in half, and typically differed by a factor of two in the rest."}, "notes": ["The remaining notes are on the crystal's structure and ground state.", "r²SCAN puts the magnetic metals Cr, Fe and Co too low in energy beside many of their compounds, so one that has been made can seem unstable, most of all where that element is among its competing phases.", "r²SCAN can give a metal moments that are too large, or that the real one lacks, and can choose the wrong order."], "caution": "The crystal's structure or ground state is in some doubt; see the notes after the results.", "values": {"log_moment_slope_with_log_volume": 4.28, "hydrostatic_bulk_modulus_GPa": 175}, "structure": {"cell": {"a": 5.69}, "sites": [["Co", "8c", 0.25, 0.25, 0.25], ["Ga", "4a", 0, 0, 0], ["Al", "4b", 0.5, 0.5, 0.5]], "relaxed_in": "r²SCAN", "starting_structure": "a calculated one from the Alexandria database"}, "ground_state": {"method": "r²SCAN", "program": "dft", "energy_above_hull_meV_per_atom": 2, "magnetic_order": "antiferromagnetic"}, "notes_on_the_results": {"notes": ["With 2% less and more volume (steps of 0.02 in ln V), and the shape and atoms relaxed, in the same magnetic order, the pressure changes by +3.68 and −3.32 GPa, which is a bulk modulus of 175 GPa.", "The integral of the spin density's size, which is 0.38 μB per atom, changes by −8.36% when squeezed and by +8.78% when stretched, so d ln m/d ln V is 4.28.", "The remaining notes are on the crystal's structure and ground state.", "In its magnetic order, a distortion strains the crystal by up to 2.2%, which is averaged out in the structure that is given."]}, "run_times": {"this_property": ["r²SCAN relaxation in a fixed cell, 5 runs (8 atoms, 972 k-points, spin-polarised, 1 step): 9 to 12 s each on 16 vCPUs (AMD EPYC), summing to 51 s."]}}